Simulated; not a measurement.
{"material": "amorphous Si₆₀B₄₀ at 1.956 g/cm³", "family": "covalent amorphous films", "design": {"base": "B", "second": "Si", "second_percent": 60, "third": null, "third_percent": 0, "fourth": null, "fourth_percent": 0, "packing": 83}, "nominal_atomic_percent": {"B": 40.0, "Si": 60.0}, "method": "One cell of this glass, which learned potentials quenched from the melt and DFT then relaxed. One cell's values scatter about the glass's. Springs hindered gas molecules from forming while it was hot, and where there is Si they also hinder any O from bonding to C or H. The density is an input. So fast a quench leaves far more dangling bonds than a real film has, and the composition may really crystallise or unmix. VASP then calculated the cells in r²SCAN+rVV10 at one k-point, without spin. A cell counts as relaxed if no force is over 0.15 eV/Å. A learned potential proposes how the ions follow a strain or a field, and directions in which it slides are pinned. That can leave one cell's modulus a fifth too high. The moduli are Voigt's averages, an upper bound. Neighbours are counted within 0.4 Å of the sum of their covalent radii but not across four-membered rings, and their means are over the atoms other than hydrogen. The mean bond length averages each kind of bond's median, and leaves out bonds to hydrogen. The formation energy is from the elements' crystals and molecules, whose runs had their own cutoff and k-meshes, with no correction. The electrons' responses are plain r²SCAN's. The spectrum is of independent electrons on a finer mesh, with the empty bands raised by HSE06's shift. The index is at 633 nm, from ε∞ in a finite field, with that spectrum's dispersion. A defect's absorption can pull a cell's index below √ε∞.", "check_against_measurements": {"summary": "Against measurements on deposited films, at their measured densities, this method's mean error, and its root-mean-square error in a change, were: Young's modulus 15% high and 31% (9 cases, and 4 with no value); index 31% high and 76% (10 cases, and 7 with no value); dielectric constant κ 4% low and 23% (13 cases, and 1 with no value). Over amorphous materials of all sorts, they were 1% high and 2% for 50 bond lengths, and 1% high and 13% for 53 coordination numbers. The index did no better than predicting no change. No formation energy or thermal conductivity was compared.", "properties": {"Young's modulus": {"bar": "missed, with an error in a change of 31%, against a bar of 22% and 143% for predicting no change", "least_change_taken_as_resolved": "37%"}, "dielectric constant κ": {"bar": "missed, with an error in a change of 23%, against a bar of 15% and 40% for predicting no change", "least_change_taken_as_resolved": "27%"}, "mean bond length": {"bar": "missed, with an error in a change of 2.7% among films, against a bar of 2% and 22% for predicting no change", "least_change_taken_as_resolved": "4%"}, "mean coordination number": {"bar": "missed, with an error in a change of 13% (15% among films), against a bar of 10% and 69% for predicting no change", "least_change_taken_as_resolved": "17%"}}, "failed": {"refractive index": "an error in a change of 76%, against a bar of 3.5% and 18% for predicting no change"}}, "atoms_in_the_cell": {"B": 40, "Si": 60}, "density_g_per_cm3": 1.956, "youngs_modulus_gpa": 103.903, "mean_coordination": 4.46, "mean_bond_length_angstrom": 2.133, "formation_energy_ev_per_atom": 0.445, "pressure_gpa": -5.949, "bulk_modulus_gpa": 53.695, "shear_modulus_gpa": 44.12, "hse06_gap_between_levels_at_gamma_ev": 0.422, "failures": ["It gave no response to a field. Its gap in r²SCAN is under 0.25 eV, which is too narrow for a finite field."], "structure_from_the_learned_potential": {"cubic_cell_side_angstrom": 12.159, "positions_angstrom": {"B": [[4.704, 8.483, 2.041], [4.56, 8.801, 3.784], [3.552, 9.669, 2.566], [4.185, 12.056, 3.963], [8.524, 7.249, 2.115], [4.186, 7.564, 8.776], [4.221, 11.501, 2.358], [4.887, 6.899, 1.308], [11.066, 8.291, 3.555], [4.087, 9.912, 7.008], [2.333, 9.868, 7.462], [10.256, 10.831, 4.91], [8.329, 1.313, 11.795], [9.636, 0.13, 5.549], [11.981, 8.481, 5.122], [7.558, 8.026, 3.369], [10.204, 9.975, 3.347], [1.183, 11.383, 2.699], [11.188, 9.845, 6.04], [0.571, 10.051, 1.743], [5.115, 8.753, 7.886], [10.221, 9.051, 4.914], [4.226, 0.465, 0.99], [3.838, 9.806, 11.226], [3.929, 11.233, 10.197], [6.01, 8.358, 3.24], [0.621, 8.572, 2.963], [8.55, 6.581, 3.774], [1.846, 9.749, 2.815], [2.425, 10.742, 10.881], [10.135, 6.849, 2.991], [7.219, 0.544, 10.664], [4.772, 6.691, 9.973], [11.298, 9.27, 2.132], [8.596, 11.855, 11.768], [2.06, 9.039, 10.927], [11.671, 11.508, 5.714], [2.779, 11.026, 3.428], [3.344, 8.337, 7.549], [12.006, 7.717, 8.304]], "Si": [[0.279, 6.927, 6.424], [10.527, 6.997, 9.526], [7.387, 10.454, 0.538], [7.286, 11.755, 8.842], [8.829, 3.178, 3.211], [4.508, 3.845, 11.697], [4.903, 10.209, 0.84], [10.461, 10.959, 11.068], [1.718, 7.286, 11.925], [11.66, 11.899, 3.694], [7.606, 2.605, 1.024], [10.95, 9.508, 7.967], [6.884, 4.422, 11.615], [2.674, 0.504, 11.627], [6.398, 5.568, 9.516], [1.941, 11.374, 8.894], [3.427, 1.776, 4.217], [3.927, 6.215, 11.728], [8.463, 9.518, 2.401], [1.659, 8.506, 8.968], [3.889, 4.451, 6.629], [8.446, 8.131, 5.19], [10.294, 7.854, 1.105], [11.107, 0.753, 7.183], [3.143, 1.147, 8.106], [4.312, 10.364, 5.011], [4.049, 6.987, 4.501], [8.542, 9.728, 8.523], [7.258, 8.459, 11.424], [10.4, 1.631, 4.35], [5.151, 0.491, 11.054], [2.393, 2.5, 6.224], [1.416, 6.902, 2.096], [5.17, 2.343, 1.274], [8.357, 6.396, 8.351], [4.777, 11.405, 8.284], [11.64, 11.5, 9.041], [9.425, 8.825, 10.547], [8.586, 0.737, 7.171], [12.029, 2.65, 6.015], [8.904, 4.748, 6.719], [1.013, 10.071, 5.89], [5.595, 3.706, 8.265], [6.941, 6.621, 0.788], [0.623, 10.32, 11.926], [7.985, 2.559, 10.298], [4.303, 2.378, 9.813], [3.564, 5.829, 2.524], [5.358, 4.98, 4.774], [2.545, 0.663, 2.271], [7.198, 8.248, 7.276], [10.451, 4.866, 3.567], [7.757, 4.874, 4.611], [2.745, 6.668, 6.429], [5.242, 8.784, 10.122], [11.191, 4.872, 5.877], [4.355, 3.619, 3.109], [7.888, 2.893, 7.821], [11.639, 5.64, 1.774], [11.536, 6.497, 11.691]]}}, "structure_relaxed_by_dft": {"cubic_cell_side_angstrom": 12.159, "positions_angstrom": {"B": [[4.636, 8.555, 1.906], [4.675, 8.784, 3.615], [3.77, 9.815, 2.53], [4.209, 12.074, 3.89], [8.551, 7.177, 2.053], [3.952, 7.563, 8.825], [4.216, 11.553, 2.26], [5.036, 6.88, 1.4], [10.969, 8.224, 3.569], [4.065, 9.94, 6.908], [2.324, 9.838, 7.308], [10.207, 10.795, 4.919], [8.333, 1.307, 11.832], [9.548, 0.08, 5.589], [11.85, 8.367, 5.128], [7.411, 7.85, 3.266], [10.101, 9.912, 3.378], [1.09, 11.53, 2.736], [11.194, 9.789, 6.024], [0.511, 10.068, 2.004], [5.133, 8.895, 7.92], [10.142, 9.008, 4.931], [4.146, 0.616, 0.958], [3.901, 9.831, 11.183], [3.848, 11.289, 10.142], [5.796, 7.729, 2.817], [0.554, 8.586, 3.223], [8.507, 6.522, 3.701], [1.497, 10.032, 3.556], [2.436, 10.707, 10.922], [10.11, 6.763, 3.006], [7.196, 0.6, 10.666], [4.729, 6.741, 9.976], [11.266, 9.236, 2.176], [8.548, 11.854, 11.871], [2.232, 9.011, 10.939], [11.628, 11.479, 5.733], [2.825, 10.992, 3.316], [3.381, 8.378, 7.489], [12.077, 7.74, 8.331]], "Si": [[0.293, 6.904, 6.44], [10.574, 7.008, 9.537], [7.357, 10.41, 0.533], [7.26, 11.739, 8.853], [8.86, 3.197, 3.228], [4.543, 3.913, 11.682], [4.933, 10.238, 0.758], [10.556, 10.921, 11.186], [1.728, 7.35, 12.035], [11.571, 11.994, 3.748], [7.57, 2.595, 1.065], [10.972, 9.496, 7.977], [6.882, 4.44, 11.51], [2.599, 0.586, 11.502], [6.371, 5.643, 9.428], [1.95, 11.324, 8.812], [3.44, 1.772, 4.224], [3.982, 6.27, 11.799], [8.38, 9.411, 2.4], [1.749, 8.497, 8.962], [3.922, 4.44, 6.612], [8.297, 8.195, 5.122], [10.301, 7.886, 1.045], [11.076, 0.695, 7.22], [3.163, 1.163, 8.084], [4.422, 10.367, 4.912], [4.243, 6.946, 4.535], [8.571, 9.71, 8.609], [7.276, 8.459, 11.324], [10.285, 1.644, 4.442], [5.043, 0.615, 11.036], [2.395, 2.495, 6.221], [1.463, 7.009, 2.201], [5.123, 2.423, 1.276], [8.375, 6.458, 8.293], [4.815, 11.369, 8.276], [11.668, 11.477, 9.101], [9.551, 8.766, 10.72], [8.514, 0.732, 7.165], [11.995, 2.605, 6.051], [8.952, 4.77, 6.707], [1.036, 10.084, 5.668], [5.679, 3.727, 8.194], [7.048, 6.57, 0.669], [0.745, 10.219, 12.13], [8.008, 2.582, 10.318], [4.335, 2.496, 9.732], [3.576, 5.846, 2.587], [5.444, 4.901, 4.814], [2.512, 0.712, 2.289], [7.14, 8.343, 7.256], [10.61, 4.784, 3.507], [7.794, 4.845, 4.622], [2.816, 6.684, 6.398], [5.255, 8.784, 10.041], [11.233, 4.85, 5.884], [4.379, 3.644, 3.145], [7.987, 2.915, 7.855], [11.812, 5.575, 1.781], [11.614, 6.439, 11.716]]}}, "run_times": ["melt and quenches on learned NEPs in LAMMPS, and an anneal on PET-MAD-S 1.6, 6 runs (100 atoms): 3,287 to 5,472 s each on 4 vCPUs (AMD EPYC).", "r²SCAN+rVV10 relaxation in VASP, 3 runs (100 atoms): 331 to 1,174 s each on 16 vCPUs (AMD EPYC, Intel Xeon).", "r²SCAN response to a field in VASP (100 atoms): 1,554 s on 16 vCPUs (AMD EPYC).", "r²SCAN+rVV10 force constants in VASP (100 atoms): 387 s on 16 vCPUs (Intel Xeon).", "r²SCAN+rVV10 elastic constants in VASP, 3 runs (100 atoms): 692 to 1,141 s each on 16 vCPUs (AMD EPYC, Intel Xeon).", "HSE06 levels in VASP, 2 runs (100 atoms): 93 to 118 s each on 16 vCPUs (AMD EPYC, Intel Xeon).", "r²SCAN optical spectrum in VASP, 2 runs (100 atoms): 405 to 450 s each on 16 vCPUs (AMD EPYC).", "r²SCAN response to a field in VASP, with no result: 249 s on 16 vCPUs (AMD EPYC)."]}